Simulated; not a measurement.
{"formula": "LaFeGaAl2", "space_group": "P4/mmm", "property": "magnetic ordering temperature, exchange couplings and magnons", "method": {"name": "r²SCAN linear response, with a classical Monte Carlo", "program": "The DFT code and UppASD 6.0.2"}, "notes": ["The spins are turned slightly, with all the electrons free to relax, and the energy is mapped on E = −Σ J e·e over pairs of unit vectors, so a positive J favours parallel spins.", "The model leaves out anisotropy, which can hold a collinear order against a small gain.", "The Curie–Weiss temperature is much rougher than an ordering temperature, and can have the wrong sign where couplings compete.", "A coupling's neighbours are the number of such pairs that an atom of its first site has, on average.", "The remaining notes are on the crystal's structure and ground state.", "r²SCAN puts the magnetic metals Cr, Fe and Co too low in energy beside many of their compounds, so one that has been made can seem unstable, most of all where that element is among its competing phases.", "r²SCAN can give a metal moments that are too large, or that the real one lacks, and can choose the wrong order."], "caution": "Some of these results are doubtful; see the notes after them.", "structure": {"cell": {"a": 4.586, "c": 4.619}, "sites": [["La", "1a", 0, 0, 0], ["Fe", "1d", 0.5, 0.5, 0.5], ["Ga", "1c", 0.5, 0.5, 0], ["Al", "2e", 0, 0.5, 0.5]], "relaxed_in": "r²SCAN", "starting_structure": "a calculated one from the Alexandria database"}, "values": {"neel_temperature_K": null, "mean_field_temperature_K": null, "curie_weiss_temperature_K": -76, "model_keeps_the_order": false, "magnon_bandwidth_meV": null, "mean_spins_with_what_they_induce_μB": {"Fe": 1.02}, "chief_couplings": [{"pair": "Fe–Fe", "distance_Å": 4.59, "neighbours": 2, "spins": "opposed", "J_meV": 19.4}, {"pair": "Fe–Fe", "distance_Å": 4.59, "neighbours": 2, "spins": "parallel", "J_meV": 1.9}, {"pair": "Fe–Fe", "distance_Å": 6.51, "neighbours": 4, "spins": "parallel", "J_meV": -15.2}, {"pair": "Fe–Fe", "distance_Å": 6.51, "neighbours": 4, "spins": "opposed", "J_meV": -1.1}, {"pair": "Fe–Fe", "distance_Å": 7.96, "neighbours": 8, "spins": "opposed", "J_meV": -11.4}, {"pair": "Fe–Fe", "distance_Å": 9.17, "neighbours": 2, "spins": "parallel", "J_meV": 9.2}, {"pair": "Fe–Fe", "distance_Å": 9.17, "neighbours": 2, "spins": "parallel", "J_meV": 3.9}, {"pair": "Fe–Fe", "distance_Å": 9.24, "neighbours": 2, "spins": "parallel", "J_meV": 7.2}, {"pair": "Fe–Fe", "distance_Å": 10.26, "neighbours": 12, "spins": "33% opposed", "J_meV": 1.6}, {"pair": "Fe–Fe", "distance_Å": 10.26, "neighbours": 4, "spins": "parallel", "J_meV": 1.0}]}, "ground_state": {"method": "r²SCAN", "program": "dft", "energy_above_hull_meV_per_atom": 162, "magnetic_order": "antiferromagnetic"}, "notes_on_the_results": {"notes": ["In this calculation it is a metal.", "All of one atom's couplings add up to: Fe +50.5 meV. In such a sum each counts as positive where it favours this order. The model fades them out between 12 and 24 Å, and each sum is of the faded ones, though the chief couplings are given whole. Pairs that the crystal's symmetry relates have different couplings in this order, which no Heisenberg model on a rigid lattice would give. The couplings are therefore averaged, and then add up to: Fe +147 meV. In the model, parallel spins lie 84 meV per spin above this order, with the structure held.", "Cooled in UppASD, the model ends in another collinear order, 52 meV per spin below this order. That gain is 41.3% of the cooled state's energy. In that state the Fe–Fe pairs at 4.59 Å that are opposed in this order have a mean cosine of +1.00, and the Fe–Fe pairs at 6.51 Å that are parallel in this order have a mean cosine of −1.00. That is for the averaged couplings. With those that were calculated, a small turn lowers this order's energy markedly, so a canted state or another order may lie lower.", "In a classical Monte Carlo (UppASD) the cooled state orders at 878 K, against 972 K in mean field. Since that state isn't the collinear order that was calculated, neither of its temperatures is given as a value. Couplings from small turns may not hold so far from the calculated order, so they suggest only that turning some spins would lower it. Moments this small change their size as they turn, which the model leaves out, so the temperatures may be wrong by a factor of two or more.", "The response is on a k-mesh of 486 points, with a smearing of 0.1 eV.", "A metal's distant couplings converge slowly. In our test on 142 metals of up to 16 atoms, by the force theorem, a k-mesh 1.5 times as fine, with the couplings faded out by 36 Å, changed the mean-field temperature by a median 1%. It changed those stiffnesses and magnon speeds that we would give as values by a median 3%, and one in ten by over 14%, and it reversed the order's stability against small turns in 9 of the metals."]}, "run_times": {"this_property": ["r²SCAN single point (10 atoms, 72 k-points, spin-polarised, light settings): 13 s on 4 vCPUs (Intel Xeon).", "r²SCAN single point with exchange couplings (10 atoms, 486 k-points, spin-polarised): 18 min on 8 vCPUs (Intel Xeon).", "UppASD, classical Heisenberg Monte Carlo temperature scan with the model's ground state (2 spins and 618 couplings per cell, supercells of some thousands of spins): 5.2 min on 2 vCPUs (Intel Xeon).", "Together these used 2.6 vCPU-hours."]}}